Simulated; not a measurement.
{"formula": "Ni2Pd", "space_group": "Immm", "property": "phonon-limited electrical resistivity", "method": {"name": "Harmonic phonons and their coupling to each spin's electrons by linear response in PBEsol, without spin–orbit coupling, and then the Boltzmann equation with the spins held in the ground state's order, whose result our own script scales to the converged plasma energies", "program": "dft", "known_error": "It leaves out magnons and disorder of the spins, and in our tests it gave 0.24 to 0.79 times the measured resistivities of seven magnets that are ordered at 300 K, and Fe's current a polarisation of 21%, against 77% measured in a film (arXiv:2412.20531)."}, "notes": ["Ni and Pd are ordered here on sites with like surroundings, over which a real sample may mix them at random. The resistivity is the ordered model's. Scattering by disorder is left out, and can far outweigh the phonons', so the disordered alloy's may be many times higher.", "The mesh of phonons stands for a supercell 13 Å wide.", "The resistivity that is given without an axis is the inverse of the conductivity's mean over directions, any mean free path is a mean too, and each plasma energy a root mean square.", "The current is shared between the spins by Ziman's formula, as if only phonons scattered, and no collision flipped a spin.", "Magnons and disorder of the spins are left out. They add to the resistivity and mix the two spins' currents, the more so the nearer the ordering temperature is, which isn't calculated here.", "A magnet's phonons are interpolated plainly, with no correction from the mesh for the Fermi surface, which can put λ a fifth or more off.", "These numbers are for spins that are held in order, which can itself make directions differ. If the real crystal orders only below 300 K, or not at all, then at 300 K its current isn't polarised, and any disordered moments may scatter more than the phonons do.", "It's in PBEsol since we don't run r²SCAN's linear response on magnets.", "The remaining notes are on the crystal's structure and ground state.", "r²SCAN can give a metal moments that are too large, or that the real one lacks, and can choose the wrong order."], "caution": "Some of these results are doubtful; see the notes after them.", "structure": {"cell": {"a": 2.626, "b": 3.529, "c": 7.862}, "sites": [["Ni", "4i", 0, 0, 0.3257], ["Pd", "2a", 0, 0, 0]], "relaxed_in": "r²SCAN", "starting_structure": "a calculated one from the Alexandria database"}, "values": {"resistivity_300K_microohm_cm": 2.3, "resistivity_by_axis_300K_microohm_cm": {"a": 2.3, "b": 2.4, "c": 2.3}, "current_weighted_mean_free_path_300K_nm": 64, "currents_spin_polarisation_towards_the_majority_percent": 79, "largest_size_of_that_polarisation_along_any_direction_percent": 81, "carriers_by_spin": {"majority": {"plasma_energy_eV": 4.9, "states_at_fermi_level_per_eV_per_atom": 0.15, "electron_phonon_coupling_lambda": 0.061, "transport_electron_phonon_coupling": 0.058}, "minority": {"plasma_energy_eV": 4.6, "states_at_fermi_level_per_eV_per_atom": 1.58, "electron_phonon_coupling_lambda": 0.41, "transport_electron_phonon_coupling": 0.45}}}, "ground_state": {"method": "r²SCAN", "program": "dft", "energy_above_hull_meV_per_atom": 55, "magnetic_order": "ferromagnetic"}, "notes_on_the_results": {"notes": ["The values aren't for the structure given, but for the one to which it relaxes again in PBEsol, where its volume is 1.9% smaller. The moments within its atoms' spheres are 15% below the ground state's, and its net moment is 1.71 μB per formula unit, against the ground state's 1.94.", "Any mean free path isn't scaled to the converged plasma energies, and its convergence wasn't checked. With an eighth of the points on the mesh for the Fermi surface, the resistivity differs by up to 2%. For any spin that carries much of the current, the full mesh's density of states is within 3% of the converged one. The phonons' own mesh wasn't refined. At q = (0, 0.5, 0.5) and q = (0.5, 0.5, 0) in the reciprocal axes of the cell that is given, where a distortion would double the primitive cell, the phonons are merely interpolated, so an instability there could be missed.", "The remaining notes are on the crystal's structure and ground state.", "Another structure of this formula, one from Alexandria in space group I4/mmm, lies 9 meV per atom below the crystal."]}, "run_times": {"this_property": ["PBEsol single point (3 atoms, 240 k-points, spin-polarised): 7 s on 4 vCPUs (Intel Xeon).", "PBEsol relaxation (3 atoms, 1,125 k-points, spin-polarised, 7 steps): 29 s on 4 vCPUs (Intel Xeon).", "PBEsol relaxation (3 atoms, 6,000 k-points, spin-polarised, 6 steps): 25 s on 16 vCPUs (Intel Xeon).", "PBEsol DFPT electron–phonon coupling with its ground state and Boltzmann resistivity (3 atoms, 1,296 k-points, 48-point q-mesh, 24,576-point fine k- and q-mesh, spin-polarised): 60 min on 60 vCPUs (Intel Xeon).", "Together these used 60 vCPU-hours."]}}